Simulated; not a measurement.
{"formula": "Mg2CdIO6", "space_group": "R3", "property": "magnetic ground state among collinear orders", "method": {"name": "r²SCAN", "program": "dft", "known_error": "On insulators without a U in our tests, it told rightly whether a magnet has a net moment or is an antiferromagnet in 124 of 135, missed measured ordered moments by 0.4 μB on average, and gave an order to 9 of 22 that really have none. Its competing phases and elements may have used any of our builds. Put on one zero, their energies agreed within 0.13 meV per atom in nine of ten, but about one magnetic run in fifty ended in another state."}, "notes": ["The moments are spins alone, and a site's is that within a sphere whose radius is about 0.4 of its atom's shortest bond.", "A label such as O1 counts that element's sites, in the structure's order.", "The values with spin–orbit coupling rest on a further run, with no atom moved and the spins started along c. All the others leave it out.", "The gap of an oxide of Zn, Cd, In or tetravalent Sn in r²SCAN is often half the real one."], "caution": "Some of these results are doubtful; see the notes after them.", "structure": {"cell": {"a": 5.359, "c": 14.206}, "sites": [["Mg", "3a", 0, 0, 0], ["Mg", "3a", 0, 0, 0.4867], ["Cd", "3a", 0, 0, 0.213], ["I", "3a", 0, 0, 0.6928], ["O", "9b", 0.017, 0.3526, 0.7569], ["O", "9b", 0.0333, 0.7403, 0.602]], "relaxed_in": "r²SCAN", "starting_structure": "a calculated one from the Alexandria database"}, "values": {"magnetic_order": "antiferromagnetic", "kind_of_order_is_decided_in_this_method": true, "net_moment_μB_per_formula_unit": 0.0, "site_moments_μB": {"I": [0.09, -0.09], "O1": [0.2, -0.2], "O2": [0.05, -0.05]}, "with_spin_orbit": {"sizes_of_spin_moments_μB": {"O": {"from": 0.05, "to": 0.2}}}, "without_it_on_the_same_k_points": {"sizes_of_spin_moments_μB": {"O": {"from": 0.05, "to": 0.2}}}, "list_of_orders": [{"order": "the ground state's order (spins opposed in none of the O1–O1 pairs at 2.93 Å and all at 4.74 Å)", "energy_meV_per_magnetic_atom": -3.3}, {"order": "spins opposed in 2/3 of the O1–O1 pairs at 2.93 Å and 2/3 at 4.74 Å", "energy_meV_per_magnetic_atom": -2.5}, {"order": "spins opposed in 2/3 of the O1–O1 pairs at 2.93 Å and 1/3 at 4.74 Å", "energy_meV_per_magnetic_atom": -1.4}, {"order": "parallel spins", "energy_meV_per_magnetic_atom": 0}]}, "ground_state": {"method": "r²SCAN", "program": "dft", "energy_above_hull_meV_per_atom": 67}, "notes_on_the_results": {"notes": ["By their coarse meshes of k-points, the list's energies can be several meV off.", "Spins are parallel out to 3.20 Å, and opposed in all of the O1–O1 pairs at 4.74 Å and in none at 5.36 Å. The spins form alternating (001) layers, 4.7 Å apart.", "This is the lowest state found from seven collinear starts. The list's distances and energies, per magnetic atom, are from rougher runs with fewer k-points, on the structure relaxed from parallel spins. With the full k-points, and relaxed only where that promised a gain, this state lies 3.6 meV per magnetic atom below parallel spins. Relaxing this order promised next to no gain, so its structure is the one to which the parallel start relaxed. The list leaves out the state without moments, which lies at +45. In the list, the state at 0 is a metal. The atoms that count as magnetic here are half of the O."]}}